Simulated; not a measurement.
{"formula": "Ba2PdS3", "space_group": "Immm", "property": "surface energy and work function", "of": {"face": "(0 0 1)", "termination": "S, with Ba at 0.15 Å beneath it as cut"}, "method": {"name": "r²SCAN+rVV10 on a slab", "program": "dft", "known_error": "In our r²SCAN tests, work functions were 0.2 eV too low on average and up to 0.7 (37 faces of 16 crystals), and five elements' mean surface energies within 21% of measurement; compounds' are untested."}, "notes": ["The surface stress is rough: in our test on one face of a metal, it went from 0.8 to 1.9 N/m with the mesh and the thickness.", "The cut breaks 9.7 Ba–S (3.13 Å) bonds per nm², for the two new faces together.", "The slab is bare and stoichiometric. A learned potential (PET-OMat) chose its cut and starting positions, from which r²SCAN+rVV10 relaxed it. A reconstruction may have been missed, and no other thickness was tried."], "values": {"surface_energy_J_per_m2": 0.42, "work_function_eV": 4.01, "tensile_surface_stress_averaged_over_directions_N_per_m": 0.9, "outer_atoms_move_out_from_slab_middle_A": {"S": 0.09}}, "structure": {"cell": {"a": 4.353, "b": 4.743, "c": 15.556}, "sites": [["Ba", "4i", 0, 0, 0.3553], ["Pd", "2a", 0, 0, 0], ["S", "2d", 0.5, 0, 0.5], ["S", "4i", 0, 0, 0.1542]], "relaxed_in": "r²SCAN+rVV10", "starting_structure": "a calculated one from the Open Quantum Materials Database", "slab": {"atoms": 12, "thickness_A": 15.6, "surface_cell": {"a": 4.35, "b": 4.74, "gamma": 90.0}}}, "ground_state": {"method": "r²SCAN+rVV10", "program": "dft", "energy_above_hull_meV_per_atom": 51, "magnetic_order": "none"}, "run_times": {"this_property": ["The learned potential PET-OMat, first guess at the structure, which DFT may not use (6 atoms): 9 s on 4 vCPUs (AMD EPYC).", "The learned potential PET-OMat, screening and relaxations of candidate slabs, 3 runs (at most 112 atoms): from 56 s (1 face) to 3.9 min (12 faces) on 16 vCPUs (AMD EPYC), summing to 5.8 min.", "r²SCAN+rVV10 relaxation in a fixed cell, 3 runs (cell with vacuum): from 15 s (12 atoms, 72 k-points, 5 steps) to 95 s (36 atoms, 25 k-points, 5 steps) on 16 vCPUs (Intel Xeon), summing to 2.8 min.", "r²SCAN+rVV10 single point, 6 runs: from 10 s (12 atoms, 156 k-points, cell with vacuum) to 72 s (6 atoms, 1,344 k-points) on 16 vCPUs, summing to 4.3 min.", "Together these used 3.4 vCPU-hours.", "These runs were for 3 cuts of its faces together."]}}